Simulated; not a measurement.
{"formula": "Cs3Sb2I9", "space_group": "P6_3/mmc", "property": "band gap", "method": {"name": "HSE06, without phonons or spin–orbit coupling, but for the values that name the coupling", "program": "dft", "known_error": "In our tests on 31 oxides and halides of Zn, Cd, Ga, In, Ge, Sn or Sb, HSE06's gap was nearly always narrower than the measured one, by 0.55 eV on average."}, "notes": ["HSE06's band edges were sought on its k-mesh, at points where the ground state's bands lie at or near their edges, and where its own levels pointed to a narrower gap. So a place that symmetry doesn't fix is usually taken from those bands, and is only rough.", "The change that spin–orbit coupling makes to the gap is from HSE06 made self-consistent with it.", "HSE06's band edges weren't searched for again with the coupling, so its gap with that may really be narrower.", "Coordinates of k are in the reciprocal axes of the conventional cell."], "caution": "The crystal's structure or ground state is in some doubt; see the notes after the results.", "values": {"band_gap_eV": 2.08, "gap_type": "indirect", "valence_top_at": "near k = (0.4, 0.2, 0)", "conduction_bottom_at": "Γ", "least_direct_gap_eV": 2.35, "least_direct_gap_at": "M", "band_gap_with_spin_orbit_eV": 1.96, "least_direct_gap_with_spin_orbit_eV": 2.21}, "measured": ["Measured on Cs3Sb2I9 (layered perovskite, P-3m1): band gap 2.05 eV."], "structure": {"cell": {"a": 8.324, "c": 20.872}, "sites": [["Cs", "2b", 0, 0, 0.25], ["Cs", "4f", "1/3", "2/3", 0.0791], ["Sb", "4f", "1/3", "2/3", 0.6559], ["I", "6h", 0.493, 0.986, 0.25], ["I", "12k", 0.1646, 0.3292, 0.5813]], "relaxed_in": "r²SCAN+rVV10", "starting_structure": "a calculated one from the Materials Project"}, "ground_state": {"method": "r²SCAN+rVV10", "program": "dft", "energy_above_hull_meV_per_atom": 0, "band_gap_eV": 1.76, "band_gap_with_spin_orbit_eV": 1.66, "magnetic_order": "none"}, "notes_on_the_results": {"notes": ["The remaining notes are on the crystal's structure and ground state.", "The ground state's band edges weren't searched for again with spin–orbit coupling, so its gap with that may be too wide."]}, "run_times": {"this_property": ["HSE06 single point with band energies, 2 runs (28 atoms): 30 s (4 k-points, bands at 2 k-points) and 2.0 min (9 k-points, bands at 6 k-points) on 32 vCPUs (Intel Xeon).", "HSE06+SOC single point with band energies (28 atoms, 4 k-points, bands at 2 k-points): 6.4 min on 32 vCPUs (Intel Xeon).", "Together these used 4.7 vCPU-hours."]}}